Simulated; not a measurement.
{"property": "binding of a point defect to a dislocation", "host": "AlAs", "host_structure": "zinc-blende", "dislocation": "90° Shockley partial", "burgers_vector": "1/6⟨112⟩, 2.32 Å long", "line": "⟨110⟩", "glide_plane": "{111}", "core": "As core", "form": "glide set, with the double-period reconstruction", "defect": "Cd in place of Al", "series": ["Substitutes for Al, and its vacancy, at the 90° Shockley partial (As core; double period) in AlAs, by defect", "Cd in place of Al at the dislocations of AlAs, by dislocation"], "definition": "The defect's energy in the perfect crystal less that at its best place found at the core, each over the same cell without it, so that a positive value means attraction. The defect is defined by the atoms added and removed, and may take any shape. The main value has the Fermi level at the middle of each method's own gap, and on each side the charge that HSE06 makes stable there, among those found. The cores' own bands keep their filling.", "cell": "A periodic cell of 576 atoms, 16.1 Å long along the line, has two straight dislocations of opposite sign, joined by a ribbon of intrinsic stacking fault. Each lies 20 Å from the nearest other, and the cell was strained to cancel its mean stress, except along the line. The two cores are chemically unlike, and can carry opposite charges, which shifts each one's electrostatic potential. One dislocation takes the defect.", "method": "Plane-wave PAW DFT in our DFT code, at 0 K, with no vibrations or spin–orbit coupling. Every run has a cutoff of 330 eV (the middle of its fade, and below the program's default for many elements), with our DFT code's larger frozen core for As, and Gaussian smearing of 0.01 eV. r²SCAN relaxed the structures, at its own lattice. The values in HSE06 and a dielectric-dependent r²SCAN hybrid (12.1% exact exchange, which is 1/ε∞ in r²SCAN) are single points on those. Each supercell's energy follows our DFT code's search for lower electronic states, magnetic ones included. The reference is a perfect supercell of 576 atoms with the same length along the line. Forces are under 0.02 eV/Å, at the k-point (¼, ¼, ¼). Charged cells have Kumagai and Oba's correction, with r²SCAN's static permittivity (a mean of 10.3), and the two cells are aligned by the potential at the atoms farthest from the cores. A charge counts only where our own test finds its carriers bound to the defect, and not spread through the cell or along a core. A carrier that only a hybrid's own relaxation would trap is missed.", "search": "At the core the learned potential PET-MAD made 65 relaxations, from unlike sites and from random leaps. At each charge of the main search another learned potential relaxed 45 starts. DFT relaxed 27 structures: the lowest of those and some sites picked for their strain or bonding, and at other charges its own lowest and some with a bond opened. The perfect crystal was searched likewise, with 5 in DFT.", "known_errors": "This kind of calculation missed its small check against measurements. In Si, r²SCAN binds neutral O 44% and neutral B 90% more strongly than measured, and neutral Au 53% more weakly, though measurements average over sites. A weaker check of sites, mostly against images of nitride alloys, passed with 9 of 10: in eight cases in GaN, AlN and diamond (four from one experiment) r²SCAN puts the solute on the observed side of the core, as its size alone would, and in GaN it picks the dislocation that gathers more Al, but not the one that gathers more Mg. Binding energies in other hosts, and the charge levels, are unchecked. In 15 repeats, a cell with 1.8 times the atoms changed r²SCAN's binding by 0.025 eV (3%) on average, and by up to 0.08 eV (20%) for a charged dopant in GaAs. In 5, a longer line changed it by 0.016 eV (1%) on average. In 29 random cases, two searches from different seeds, one twice as wide and neither with exchanges of atoms, gave main values within 0.05 eV in 25. For a vacancy and an interstitial in SiC they differed by 0.6 and 0.7 eV (19 and 66%). In 6 cases the energy at some charge differed by over 0.1 eV, so the other charges and the levels are less sure. On 67 bindings in 14 semiconductors, r²SCAN in VASP differed by 0.024 eV (2%) on average, and at most by 0.18 eV (43%), for Cu in InP. That leaves out five in which VASP ended in another spin state, and those in which it gave no value. In 58 tests of r²SCAN, PBEsol and RPBE on small cells, these settings gave forces within 0.5% of those at 600 eV with the default cores.", "doubts": ["A charged defect's binding here includes the electrostatic potential of a charged line, which depends on the distance to the other core, and in a real crystal on its screening."], "charge": {"at_the_core": -1, "in_the_perfect_crystal": -1}, "binding_energy_eV": {"r²SCAN": 0.8, "HSE06": 0.81, "dielectric-dependent r²SCAN hybrid": 0.82}, "agreement": "All find attraction. They span 0.02 eV, or 2% of their mean size.", "by_charge": {"+1": {"r²SCAN at the core": "changes the other dislocation's bonds, probably by passing carriers to it", "r²SCAN in the perfect crystal": "leaves holes in a band"}, "0": {"r²SCAN at the core": "leaves holes in a band", "r²SCAN in the perfect crystal": "4 As at 2.59–2.64 Å, 1.0 μB"}, "−1": {"r²SCAN at the core": "4 As at 2.62–2.66 Å, 0.0 μB", "r²SCAN in the perfect crystal": "4 As at 2.60 Å, 0.0 μB", "binding_eV": {"r²SCAN": 0.8, "HSE06": 0.81}}, "−2": {"r²SCAN at the core": "4 As at 2.62–2.68 Å, 1.0 μB, but not stable while the clean core is neutral, so the core itself may hold these carriers", "r²SCAN in the perfect crystal": "not calculated"}, "−3": {"r²SCAN at the core": "4 As at 2.62–2.68 Å, 0.0 μB, but not stable while the clean core is neutral, so the core itself may hold these carriers", "r²SCAN in the perfect crystal": "not calculated"}}, "charge_levels": {"about": "Transitions between the charges that count, in eV above the perfect crystal's valence edge, so with no shallow, hydrogen-like ones. HSE06 has only the charges that r²SCAN makes stable, or nearly so, in or near its gap, at the core or in the crystal. The core's are given only within the window in which the clean core stays neutral, as judged by the clean array's bands and by opening a bond to trap two carriers. Here it's narrowed by a deeper trap, which separate runs found by relaxing a guest's charged form without the guest.", "r²SCAN": {"crystal's_gap": 1.81, "in_the_perfect_crystal": {"0/−1": 0.15}, "window": [0.78, 0.96], "at_the_core": "none found", "binding_eV_with_the_Fermi_level_at_the_window's_ends": [0.8, 0.8]}, "HSE06": {"crystal's_gap": 2.09, "in_the_perfect_crystal": {"0/−1": 0.19}, "window": [0.77, 1.23], "at_the_core": "none found", "binding_eV_with_the_Fermi_level_at_the_window's_ends": [0.81, 0.81]}}, "by_place": {"about": "r²SCAN's binding at each unlike place that it relaxed, with the charge −1 there and in the perfect crystal.", "columns": ["x from the core's middle (Å)", "y", "the clean site's volume (% over the crystal's)", "nearest atoms", "binding (eV)"], "rows": [[-0.5, 0.6, 2.6, "4 As at 2.62–2.66 Å", 0.8], [1.0, 0.8, 2.5, "4 As at 2.59–2.64 Å", 0.74], [-3.7, 0.6, 4.8, "4 As at 2.58–2.67 Å", 0.71], [2.6, 3.7, 5.0, "4 As at 2.62–2.69 Å", 0.7], [4.2, 0.6, 5.1, "4 As at 2.58–2.69 Å", 0.7], [-11.3, -9.3, 0.0, "4 As at 2.59–2.60 Å", -0.01, "between the dislocations"], [-2.1, -6.3, -3.6, "4 As at 2.56–2.58 Å", -0.1]]}, "structures_in_r²SCAN": {"about": "Of the main states. Atoms are given in Å from the guest, with z along the line, and at the core y normal to {111}. The crystal's nearest neighbours are 2.46 Å apart. A Löwdin charge depends on its basis, and suits only a comparison of the two places.", "clean_core": {"period_ang": 8.03, "in_8.03_ang_of_line": {"rings_of_3_4_5_or_7_atoms": {"5": 4, "7": 8}, "atoms_without_their_four_usual_neighbours": {"As bonded to 3 Al and 1 As": 4}}, "shortest_and_longest_bonds_ang": {"Al–As": [2.39, 2.56], "As–As": [2.51, 2.51]}, "least_and_greatest_bond_angle_deg": [94, 133]}, "at_the_core": {"ang_from_the_core's_middle": 0.8, "side": "away from the extra half-plane (stretched)", "clean_site's_Voronoi_volume_percent_over_the_crystal's": 2.6, "clean_site's_neighbours": {"As": 4}, "electron's_potential_energy_at_the_clean_site_over_the_far_atoms'_eV": -0.67, "nearest_atoms": "4 As at 2.62–2.66 Å", "ang_off_its_site": 0.16, "host_atoms_that_moved_over_0.3_bonds": 0, "Lowdin_charge_e": 1.27, "moment_added_to_the_cell_muB": 0.0, "charge_correction_eV": 0.07, "atoms": ["Cd 0.00 0.00 0.00", "As 1.40 -1.08 -1.93", "As 0.75 2.46 -0.51", "As -2.32 -1.02 -0.68", "As 0.03 -1.18 2.38", "Al -0.43 3.17 1.49", "Al -3.40 -0.09 1.26", "As -2.85 2.35 1.40", "Al 0.57 -3.52 1.70", "As 3.70 -1.10 -0.92", "Al -0.42 3.19 -2.53", "As -2.29 -1.12 3.20", "Al -3.16 -0.08 -2.71", "Al 1.48 -0.02 3.92", "Al 0.84 -3.46 -2.40", "As 0.86 2.36 3.54", "Al -2.63 -3.43 -0.61"]}, "in_the_perfect_crystal": {"nearest_atoms": "4 As at 2.60 Å", "ang_off_its_site": 0.0, "host_atoms_that_moved_over_0.3_bonds": 0, "Lowdin_charge_e": 1.29, "moment_added_to_the_cell_muB": 0.0, "charge_correction_eV": 0.08, "atoms": ["Cd 0.00 0.00 0.00", "As 1.23 -0.87 2.12", "As 1.23 -0.87 -2.12", "As -2.45 -0.87 0.00", "As 0.00 2.60 0.00", "Al 0.02 -0.02 4.02", "Al 0.02 -0.02 -4.03", "Al -3.50 -0.02 2.00", "Al -1.15 3.31 2.00", "Al 2.31 3.31 0.00", "Al -2.35 -3.28 0.00", "Al -3.50 -0.02 -2.00", "Al -1.15 3.31 -2.00", "Al 3.49 -0.02 2.03", "Al 3.49 -0.02 -2.03", "Al 1.18 -3.28 2.03", "Al 1.18 -3.28 -2.03"]}}, "run_times": ["r²SCAN relaxation of the host alone in the dipole's cell, with a search for lower electronic states, in our DFT code (576 atoms): 30 s on one H100.", "a search of a defect's sites and shapes, with the learned potential PET-MAD, 2 runs (576 atoms): 244 to 380 s each on 16 vCPUs (AMD EPYC 9755).", "r²SCAN relaxation of the defect in the dipole's cell, with a search for lower electronic states, in our DFT code, 27 runs (576 atoms): 30 to 257 s each on one H100.", "relaxations with a learned potential, and not DFT, 8 runs (576 atoms): 3 to 7 s each on one shared H100.", "r²SCAN relaxation of the host after the guest has left, in the dipole's cell, with a search for lower electronic states, in our DFT code, 2 runs (576 atoms): 34 to 41 s each on one H100.", "HSE06 single point of the defect in the dipole's cell, with a search for lower electronic states, in our DFT code, 4 runs (576 atoms): 50 to 54 s each on one H100.", "HSE06 single point of the host alone in the dipole's cell, with a search for lower electronic states, in our DFT code (576 atoms): 49 s on one H100.", "r²SCAN relaxation of carriers that the clean core traps, in the dipole's cell, with a search for lower electronic states, in our DFT code, 2 runs (576 atoms): 32 to 213 s each on one H100.", "HSE06 single point of carriers that the clean core traps, in the dipole's cell, with a search for lower electronic states, in our DFT code (576 atoms): 50 s on one H100.", "dielectric-dependent r²SCAN hybrid single point of the defect in the dipole's cell, with a search for lower electronic states, in our DFT code (576 atoms): 87 s on one H100.", "dielectric-dependent r²SCAN hybrid single point of the host alone in the dipole's cell, with a search for lower electronic states, in our DFT code (576 atoms): 77 s on one H100.", "r²SCAN relaxation of the host alone in the perfect supercell, with a search for lower electronic states, in our DFT code (576 atoms): 24 s on one H100.", "r²SCAN relaxation of the defect in the perfect supercell, with a search for lower electronic states, in our DFT code, 5 runs (576 atoms): 27 to 72 s each on one H100.", "HSE06 single point of the defect in the perfect supercell, with a search for lower electronic states, in our DFT code, 2 runs (576 atoms): 50 to 62 s each on one H100.", "HSE06 single point of the host alone in the perfect supercell, with a search for lower electronic states, in our DFT code (576 atoms): 50 s on one H100.", "dielectric-dependent r²SCAN hybrid single point of the defect in the perfect supercell, with a search for lower electronic states, in our DFT code (576 atoms): 69 s on one H100.", "dielectric-dependent r²SCAN hybrid single point of the host alone in the perfect supercell, with a search for lower electronic states, in our DFT code (576 atoms): 72 s on one H100."]}